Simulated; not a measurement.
{"formula": "Sc3Pt2In", "space_group": "P4/mmm", "property": "relaxed structure and formation energy", "method": {"name": "r²SCAN", "program": "our DFT code", "known_error": "On alloys and other crystals with few anions or none in our tests, it missed measured formation enthalpies by 0.05 eV per atom and volumes by 1.5% on average. Its competing phases and elements may have used any of our builds. Put on one zero, their energies agreed within 0.13 meV per atom in nine of ten, but about one magnetic run in fifty ended in another state."}, "notes": ["A learned potential took the relaxation's first steps, and DFT finished it. No distortion of lower symmetry was looked for, except any that an order of spins or orbitals brings, so the crystal may be unstable against one.", "The values with spin–orbit coupling rest on a further run, with no atom moved. All the others leave it out. In our tests on six compounds, our DFT code and VASP differed by 0.01 eV per atom on average in the coupling's effect on the formation energy.", "The hull is built from a list of measured and predicted phases of these elements, in the same method. Most of those were relaxed by a learned potential and then loosely by DFT, which in a few left the potential's cell as it was.", "In our tests the cohesive energies of 22 transition metals missed by 0.4 eV per atom on average, and a compound carries its elements' errors in proportion.", "The states at the Fermi level are averaged over about 0.1 eV.", "A label such as Sc1 counts that element's sites, in the structure's order.", "The formation energy is relative to hcp Sc (ferromagnetic in r²SCAN, unlike the real metal; the moments lower that metal by about 40 meV per Sc atom), fcc Pt and tetragonal In.", "Our list of phases has no other structure of this formula, so none was compared."], "structure": {"cell": {"a": 3.299, "c": 10.679}, "sites": [["Sc", "1a", 0, 0, 0], ["Sc", "2g", 0, 0, 0.3033], ["Pt", "2h", 0.5, 0.5, 0.1566], ["In", "1d", 0.5, 0.5, 0.5]], "relaxed_in": "r²SCAN", "before_relaxation": {"source": "a calculated one from the Alexandria database", "space_group": "P4/mmm", "cell": {"a": 3.276, "c": 10.895}, "sites": [["Sc", "1a", 0, 0, 0], ["Sc", "2g", 0, 0, 0.3064], ["Pt", "2h", 0.5, 0.5, 0.1563], ["In", "1d", 0.5, 0.5, 0.5]]}}, "values": {"formation_energy_eV_per_atom": -1.05, "energy_above_hull_meV_per_atom": 39, "cohesive_energy_eV_per_atom": 5.36, "band_gap_eV": 0.0, "states_at_fermi_level_per_eV_per_atom": 0.56, "unenhanced_sommerfeld_coefficient_mJ_per_K2_per_mol_of_atoms": 1.32, "density_g_per_cm3": 9.14, "volume_Å3_per_atom": 19.37, "magnetic_order": "none", "formation_energy_with_spin_orbit_eV_per_atom": -1.036, "band_gap_with_spin_orbit_eV": 0.0, "states_at_fermi_level_with_spin_orbit_per_eV_per_atom": 0.55, "dimensions_of_bonding": 3, "is_polar": false, "nearest_neighbours_Å": {"Sc–Pt": 2.81, "Sc–In": 3.14}, "neighbours": {"Sc1": "8 Pt at 2.87 Å and 6 Sc (2 at 3.24 and 4 at 3.30 Å)", "Sc2": "4 Pt at 2.81 Å, 4 In at 3.14 Å and 5 Sc (1 at 3.24 and 4 at 3.30 Å)", "Pt": "8 Sc (4 at 2.81 and 4 at 2.87 Å) and 5 Pt (4 at 3.30 and 1 at 3.35 Å)", "In": "8 Sc at 3.14 Å and 4 In at 3.30 Å"}, "shortest_distances_of_other_pairs_Å": {"Pt–In": 3.67}, "lowest_mixture_of_other_formulas": [{"formula": "Sc11Pt4In9", "space_group": "Cmmm", "share_of_atoms": 0.444, "formation_energy_eV_per_atom": -0.869, "structure_is_from": "Alexandria"}, {"formula": "ScPt", "space_group": "Cmcm", "share_of_atoms": 0.37, "formation_energy_eV_per_atom": -1.32, "structure_is_from": "OQMD"}, {"formula": "Sc3Pt2", "space_group": "P-3m1", "share_of_atoms": 0.185, "formation_energy_eV_per_atom": -1.157, "structure_is_from": "OQMD"}], "energy_above_that_mixture_meV_per_atom": 39}, "notes_on_the_results": {"notes": ["The ScPt in the mixture lies 15 meV per atom below a measured form, which is in space group Pm-3m (COD 1523662).", "The relaxed crystal is itself among the listed phases, one from Alexandria.", "No lower state came from starting with parallel or opposed spins."]}, "run_times": {"relaxation_and_ground_state": ["The learned potential PET-MAD, first guess at the structure, which DFT may not use (6 atoms): 13 s on 4 vCPUs (AMD EPYC).", "Our DFT code, r²SCAN single point, 11 runs: from 6 s (6 atoms, 288 k-points, light settings) to 22 s (12 atoms, 144 k-points, spin-polarised, light settings) on 4 vCPUs (AMD EPYC), summing to 2.5 min.", "Our DFT code, r²SCAN relaxation (6 atoms, 324 k-points, 8 steps): 18 s on 4 vCPUs (AMD EPYC).", "Our DFT code, r²SCAN relaxation (6 atoms, 726 k-points, 7 steps): 11 s on 16 vCPUs (AMD EPYC).", "Our DFT code, r²SCAN single point with band energies (6 atoms, 392 k-points, bands at 198 k-points): 15 s on 4 vCPUs (AMD EPYC).", "Our DFT code, r²SCAN single point with density of states (6 atoms, 243 k-points, 1,944-point k-mesh for the density of states): 11 s on 4 vCPUs (AMD EPYC).", "Our DFT code, r²SCAN+SOC single point with density of states (6 atoms, 243 k-points, 1,944-point k-mesh for the density of states): 14 s on 16 vCPUs (AMD EPYC).", "Together these used 20 vCPU-minutes."]}}